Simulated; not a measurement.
{"formula": "V2O3F", "space_group": "Imma", "property": "magnetic ground state among collinear orders", "method": {"name": "r²SCAN+U (U = 1 eV on V)", "program": "dft", "known_error": "On oxides and halides with a U in our tests, it told rightly whether a magnet has a net moment or is an antiferromagnet in 158 of 184, missed measured ordered moments by 0.3 μB on average, and gave an order to 10 of 11 that really have none. Its competing phases and elements may have used any of our builds. Put on one zero, their energies agreed within 0.13 meV per atom in nine of ten, but about one magnetic run in fifty ended in another state."}, "notes": ["The moments are spins alone, and a site's is that within a sphere whose radius is about 0.4 of its atom's shortest bond.", "A label such as V1 counts that element's sites, in the structure's order.", "In our tests on oxides, the gap in r²SCAN with a U missed measured ones by 0.5 eV on average, and was about as often too wide as too narrow."], "caution": "Some of these results are doubtful; see the notes after them.", "structure": {"cell": {"a": 5.929, "b": 6.29, "c": 6.759}, "sites": [["V", "4c", 0.25, 0.25, 0.25], ["V", "4e", 0, 0.25, 0.7044], ["O", "4e", 0, 0.25, 0.4443], ["O", "8g", 0.25, 0.5566, 0.25], ["F", "4e", 0, 0.25, 0.0477]], "relaxed_in": "r²SCAN+U (U = 1 eV on V)", "starting_structure": "a calculated one from the Materials Project"}, "values": {"magnetic_order": "ferromagnetic", "kind_of_order_is_decided_in_this_method": true, "net_moment_μB_per_formula_unit": 3.0, "magnetisation_T": 0.55, "site_moments_μB": {"V1": 1.47, "V2": 0.92, "O1": -0.07, "O2": -0.06}, "list_of_orders": [{"order": "parallel spins", "energy_meV_per_magnetic_atom": 0}, {"order": "spins opposed in all of the V1–V1 pairs at 2.96 Å, half of the V1–V2 pairs at 3.41 Å and half of the V2–V2 pairs at 4.19 Å", "energy_meV_per_magnetic_atom": 12.7}, {"order": "spins opposed in all of the V1–V1 pairs at 2.96 Å, half of the V1–V2 pairs at 3.41 Å and none of the V2–V2 pairs at 4.19 Å", "energy_meV_per_magnetic_atom": 15.2}]}, "ground_state": {"method": "r²SCAN+U", "program": "dft", "energy_above_hull_meV_per_atom": 0}, "notes_on_the_results": {"notes": ["By their coarse meshes of k-points, the list's energies can be several meV off.", "This is the lowest state found from 13 collinear starts. The list's distances and energies, per V, are from rougher runs with fewer k-points, on the structure relaxed from parallel spins. With the two compared states relaxed and with the full k-points, the best other state lies 1.6 meV per V higher. The gap depends on the magnetic order: on the k-points of the final runs in r²SCAN+U, an order with opposed spins at +1.6 meV per V has a gap about 0.8 eV wider than the given order's. The list leaves out further states, from +16.1 up.", "The best other state, which lay at +12.7 meV per V in the rougher runs, has relaxed into a structure that differs from the ground state's by a strain of up to 6.5% and shifts of up to 0.13 Å. A start with parallel spins that is relaxed from there reaches no clearly lower form.", "The electrons with a U may settle in several states, and this is the lowest that a search found in this cell."]}}